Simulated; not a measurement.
{"property": "adsorption energy", "adsorbate": "SiMe3(NMe2)", "adsorbate_name": "(dimethylamino)trimethylsilane", "adsorbate_formula": "C5H15NSi", "surface": "bare monoclinic HfO₂(001)", "series": ["Adsorption of trimethylsilyl compounds, Me3SiX, on bare monoclinic HfO₂(001), changing the group X", "Adsorption of SiMe3(NMe2) on bare HfO₂, changing its form and face", "Adsorption of SiMe3(NMe2) on monoclinic HfO₂(001), changing how the surface is ended"], "definition": "The energy of the slab with one adsorbate, less those of the relaxed clean slab and the free adsorbate, so that a negative one means binding. It has no zero-point, thermal or spin–orbit term.", "method": "Plane-wave PAW DFT, with a dipole correction and Gaussian smearing of 0.01 eV, extrapolated to none. r²SCAN+rVV10 relaxed the slabs at a cutoff of 570 eV with the Γ point. rev-vdW-DF2, RPBE-D3, HSE06-D3 and ωB97M-V are self-consistent single points on those structures, at 510 eV (570 for ωB97M-V). D3 is the dftd3 library's, with zero damping for RPBE and Becke–Johnson damping for HSE06. The free adsorbate is in a box, at Γ, relaxed from a conformer that the learned potential OrbMol chose. The DFT code's cutoffs are the middle of a smooth edge, and its single points have its search for lower electronic states. The slab's runs have no spin, and that with the adsorbate was tested for a magnetic state.", "slab": "The slab was cut from the bulk crystal, with 4 trilayers, of which the lowest is held. Its back is bare and relaxed. Its cell has 64 O and 32 Hf, and one adsorbate on one side, which is 0.95 per nm².", "search": "The learned potential PET-MAD with D3 and another learned potential proposed poses from 240 starts and 48 further moves. DFT took a few steps in 11 trials, and went on to relax 6. The search was for the whole molecule, and didn't look for its reactions, whose products may lie much lower. Whichever whole structure was lowest was relaxed further, with a tolerance of 0.005 eV/Å. DFT also started from the structure that was found for it on the like face of ZrO2. Starts were put in contact, so a barrier may lie between the gas and a structure here.", "known_errors": "Against 25 measured energies of small molecules on bare MgO, TiO₂ and ZnO, r²SCAN+rVV10 passed our check. It missed them by 0.12 eV on average (20% of their mean), always binding too strongly, and changes between like cases by 0.08 eV (23%). The other methods' errors in the energies were 9% in rev-vdW-DF2, 17% in RPBE-D3, 24% in HSE06-D3 and 19% in ωB97M-V. None of those adsorbates had Si, so this case counts as unchecked. In 76 adsorptions of molecules on silicon and, less often, its oxide and nitride, mostly weak ones, the mean differences from our values corrected to CCSD(T) were 8% (0.05 eV) for r²SCAN+rVV10, 10% for rev-vdW-DF2, 12% for ωB97M-V, 15% for RPBE-D3 and 17% for HSE06-D3. In 70 random cases, two searches that were at least as thorough as this one differed by over 0.05 eV in five (by up to 1.2 eV, or about 50%), and in a sixth only one of them found a minimum with the molecule whole. So a lower structure is missed in a few per cent or more. In 25 cases, 1.3 to 2 times the area moved the energy by 0.02 eV on average (1%), and 0.19 at most. In 27 cases on nine crystalline faces, a slab half as thick again moved it by 0.01 eV on average (1%) and 0.08 at most, but on rutile TiO₂(110) the thickness moved it by up to 0.3 eV (12%).", "notes": ["The energies here count from a higher, metastable form."], "adsorption_energy_eV": {"r²SCAN+rVV10": -1.88, "rev-vdW-DF2": -1.47, "RPBE-D3": -1.46, "HSE06-D3": -2.02, "ωB97M-V": -1.93}, "agreement": "The 5 functionals agree on the sign. They span 0.56 eV, or 30% of r²SCAN+rVV10's value.", "in_r²SCAN+rVV10": {"geometry": {"about": "A bond here is a distance within 0.4 Å of the sum of two covalent radii, or 0.3 Å with H.", "binding": "Its N is bonded to 1 Hf of the surface. Within the slab 1 Hf–O bond opened and 1 Hf–O bond formed.", "bonds_to_the_surface": {"adsorbate N (which had bonds to 2 C and 1 Si) to surface Hf (which had bonds to 5 O)": {"ang": [2.39], "bond_index_ICOBI": [0.4]}}, "height_of_its_lowest_N_over_the_outermost_O_ang": 1.58, "its_most_changed_bonds_free_and_adsorbed_ang": {"Si–N": [[1.735, 1.839]], "C–N": [[1.449, 1.493], [1.449, 1.49]], "Si–C": [[1.869, 1.843], [1.869, 1.858], [1.877, 1.87]]}, "angles_free_and_adsorbed_deg": {"at its bonded N": [[111.6, 120.0, 120.1], [106.2, 107.5, 109.3]]}, "largest_move_in_the_slab_but_for_H_ang": {"O": 1.86}, "shortest_distance_to_its_periodic_images_ang": 5.56}, "parts_of_the_energy_eV": {"straining_the_slab": 0.51, "straining_the_adsorbate": 0.36, "between_its_periodic_images_without_the_slab": 0.0, "joining_the_two_in_those_shapes": -2.75}, "rVV10's_term_within_the_whole_eV": -0.57, "bader_charges_e": {"net_on_the_adsorbate's_atoms": 0.07, "at_its_closest_bonds_before_and_after": {"adsorbate N (which had bonds to 2 C and 1 Si)": [-1.51, -1.49], "surface Hf (which had bonds to 5 O)": [2.65, 2.62]}}, "dipole_of_the_free_adsorbate_debye": 0.21, "shift_of_the_vacuum_level_on_adsorption_eV": -1.07, "other_relaxed_structures": [{"binding": "Its N is bonded to 1 Hf of the surface. Within the slab 1 Hf–O bond opened.", "closest_bonds": ["adsorbate N (which had bonds to 2 C and 1 Si) to surface Hf (which had bonds to 5 O), 2.36 Å"], "energy_from_the_same_zero_eV": -1.58}, {"binding": "Its N is bonded to 1 Hf of the surface; its Si is bonded to 1 O of the surface.", "closest_bonds": ["adsorbate N (which had bonds to 2 C and 1 Si) to surface Hf (which had bonds to 5 O), 2.29 Å", "adsorbate Si (which had bonds to 3 C and 1 N) to surface O (which had bonds to 2 Hf), 2.02 Å"], "energy_from_the_same_zero_eV": -1.48}, {"binding": "Its H is near enough to the surface's Hf for a long or partial bond.", "closest_bonds": ["adsorbate H (which had bonds to 1 C) to surface Hf (which had bonds to 5 O), 2.49 Å"], "energy_from_the_same_zero_eV": -0.84}], "structure": {"about": "In Å, from the slab's nearest atom, with z along the outward normal.", "cell_ang": [[10.179, 0.0, 0.0], [0.0, 10.368, 0.0], [0.0, 0.0, 31.0]], "adsorbate": ["Si -3.16 1.86 2.85", "C -1.86 2.98 2.17", "H -1.03 2.45 1.70", "H -2.27 3.71 1.46", "H -1.43 3.57 2.99", "C -4.70 2.78 3.34", "H -4.40 3.59 4.01", "H -5.41 2.15 3.89", "H -5.21 3.22 2.48", "C -2.50 0.93 4.33", "H -3.17 0.14 4.68", "H -2.40 1.65 5.15", "H -1.52 0.50 4.15", "C -2.53 -0.47 1.59", "N -3.55 0.62 1.55", "C -4.86 0.01 1.93", "H -2.72 -1.16 0.76", "H -2.61 -1.04 2.52", "H -1.53 -0.06 1.49", "H -5.69 0.68 1.68", "H -4.89 -0.21 3.01", "H -4.98 -0.95 1.43"], "nearest_atoms_of_the_slab": ["O 0.00 0.00 0.00", "O -4.68 -2.72 0.07", "O 0.53 2.79 0.07", "O -1.92 5.23 -0.21", "O -4.86 2.79 0.17", "Hf -3.71 1.50 -0.66", "O -6.99 0.00 -0.29", "O -2.09 -2.47 -1.40", "Hf -5.78 -1.36 -1.05", "Hf -0.72 3.84 -1.02", "O -4.14 -0.21 -1.67", "O -2.23 2.53 -1.40", "Hf -0.25 -1.55 -1.14", "Hf -3.39 -3.88 -0.86", "O -6.96 5.20 -0.09", "Hf -5.93 3.89 -1.11", "Hf 1.48 1.16 -0.75", "O -1.37 -0.51 -2.78", "O 0.62 -2.94 0.04"]}}, "orbital_levels_from_the_vacuum_eV": {"about": "A thin slab's edges differ from a thick crystal's, and may be those of either face. An empty level within 1.2 eV of the vacuum is left out.", "r²SCAN+rVV10": {"clean_slab_over_the_whole_zone": {"highest_filled": -7.39, "lowest_empty": -3.16}, "free_adsorbate": {"highest_filled": -4.97}, "with_the_adsorbate_on_the_mesh": {"highest_filled": -6.27, "lowest_empty": -2.08, "shares_of_those_on_the_adsorbate": [0.05, 0.0]}}, "HSE06": {"clean_slab_over_the_whole_zone": {"highest_filled": -8.09, "lowest_empty": -2.76}, "free_adsorbate": {"highest_filled": -5.67}, "with_the_adsorbate_on_the_mesh": {"highest_filled": -6.99, "lowest_empty": -1.71, "shares_of_those_on_the_adsorbate": [0.06, 0.0]}}}, "runs_below": "They are those on the slab with its adsorbate, and any that ran out of memory. The references' had like inputs, and are left out with their warnings. The first steps were stopped after six on purpose, which the DFT code can call a failure.", "run_times": ["relaxations with a learned potential, and not DFT (118 atoms): 37 s on one shared H100.", "search for poses with the learned potential PET-MAD-S 1.6.0 and D3 (118 atoms): 1,636 s on 16 vCPUs (AMD EPYC).", "r²SCAN+rVV10 first steps from several poses in the DFT code, 3 runs (118 atoms): 285 to 490 s each on 8 vCPUs (AMD EPYC).", "r²SCAN+rVV10 relaxation, 7 runs (118 atoms): 59 to 407 s each on 8 vCPUs (AMD EPYC, AMD EPYC 9755).", "r²SCAN+rVV10 single point, 4 runs (118 atoms): 243 to 366 s each on 8 vCPUs (AMD EPYC, AMD EPYC 9755, Intel Xeon).", "rev-vdW-DF2 and RPBE single points (118 atoms): 78 s on 8 vCPUs (AMD EPYC 9755).", "HSE06 single point (118 atoms): 926 s on 8 vCPUs (AMD EPYC 9755).", "run in the DFT code that needed more memory: 1,604 s on 8 vCPUs (AMD EPYC 9755).", "ωB97M-V single point (118 atoms): 3,179 s on 16 vCPUs (AMD EPYC 9755)."]}